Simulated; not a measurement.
{"material": "amorphous LuPrO₃ on monolayer WS₂", "family": "amorphous insulators on monolayer channels", "design": {"channel": "WS2", "host": "Lu", "guest": "Pr", "share": 0.5, "nitrogen": 0}, "what": "one periodic stack of amorphous LuPrO₃ and monolayer WS₂, with two interfaces", "formula": "Lu21Pr21W12H8O67S24", "method": "A stack is periodic, with one perfect trigonal prismatic sheet of 12 formula units between the two faces of a film of the insulator. The film was melted and quenched alone by the learned potential PET-MAD, with every mass set to 25 u, and four hydrogens on each face, which extra anions balance (two H₂O in an oxide). Restraints kept it within 21 Å, the anions apart, and each hydrogen on an anion near its face. That potential, with D3's dispersion, laid the sheet on the film and set the stack's height. Then r²SCAN+rVV10 relaxed its atoms for up to about eight steps at Γ, and r²SCAN at one other k-point lined up the sheet and the film's middle by the potentials at their atoms. The insulator's edges are medians over 6 cells of the glass alone, which PET-MAD quenched and r²SCAN relaxed. They are from PBE0 with 1/ε∞ of exact exchange, in one snapshot of PET-MAD's zero-point and 300 K vibrations. The sheet is cut from the 2H crystal, as r²SCAN+rVV10 relaxes that. Its edges are the free sheet's in HSE06, each moved as spin–orbit coupling moves r²SCAN's. The code is our DFT code, but for the crystal, the spin–orbit shifts and the glass's ε∞, which are VASP's.", "check_against_measurements": {"summary": "This method failed its check, against 20 barriers for holes by photoemission on MoS₂ and WS₂ of one or more layers. A change of insulator was 1.31 eV off (root mean square), where 0.5 was allowed and predicting no change gives 1.28. The values were 1.0 eV off, and the worst, one each of TiO₂ and ZnO, 2.5 eV. Three changes of channel on silica were 0.95 eV off, against 0.57. Six conduction edges by internal photoemission were from 0.4 eV too low to 1.4 eV too high. These figures are from before hydrogen was tethered to the anions in the melt. The channel's gap, which the barrier for electrons subtracts, is unchecked, as are the density, the permittivity and the bonds.", "properties": {}}, "known_limit": "Where our DFT code holds a lanthanide's 4f shell in the core, it uses pslibrary's PAW files with an added f projector. That projector was set by agreement with VASP, so a repeat in VASP isn't wholly independent.", "caveats": ["The barriers rest on the dipoles of the film's faces, which the potential and the assumed amount of hydrogen set, and the standard errors leave that out. The potential feels no long-range field, and nothing keeps a film unpolarised. So a stack's barriers are for the film's middle, between faces whose own can differ by 2 eV. An insulator that is grown on a sheet may meet it quite differently, and its screening of the sheet's gap isn't included.", "A stack has a gap if r²SCAN gives it over 0.3 eV at its one k-point. The others are averaged in, and the mean is unsound if they are the majority.", "The learned potential treated Pr as La. DFT has Pr with its 4f shell in the core, so the edges leave out any 4f levels.", "By our own rule, a cell is partly crystallised if its cations' strongest Bragg peak is over half a perfect crystal's. Glassy ones have 0.15 to 0.4 of it, and some lie between.", "The hybrid's gaps of these glasses can miss those of real films by about 2 eV either way. Silica's is 9.9 eV against a measured 8.9 (Afanas'ev and Stesmans, 2000).", "The quick quench leaves defects in some films, such as molecules of water, or silicon with under four anions."], "this_stack": {"electron_barrier_ev": 3.457, "hole_barrier_ev": -0.246, "r2scan_gap_at_one_k_point_ev": 0.868}, "mean_of_all_stacks": {"electron_barrier_ev": 3.296, "hole_barrier_ev": -0.086, "percent_with_a_gap": 100.0}, "partly_crystallised": false, "strongest_bragg_peak_of_the_cations": 0.391, "closest_pair_across_without_hydrogen": {"atoms": "S–O", "angstrom": 3.04}, "hydrogens_on_no_anion": 0, "oxygens_with_two_or_more_hydrogens": 0, "quench_ps": 15.0, "structure_from_learned_potential": {"lattice_angstrom": [[10.97, 0.0, 0.0], [-5.485, 9.5, 0.0], [0.0, 0.0, 24.438]], "sites_fractional": [["W", 0.1388, 0.6645, 0.0711], ["S", 0.8076, 0.3329, 0.0054], ["S", 0.8071, 0.3336, 0.1324], ["W", 0.3072, 0.0001, 0.0713], ["S", 0.9752, 0.6675, 0.006], ["S", 0.9723, 0.665, 0.135], ["W", 0.1412, 0.1668, 0.07], ["S", 0.8097, 0.836, 0.0061], ["S", 0.8071, 0.8332, 0.1346], ["W", 0.308, 0.5008, 0.0691], ["S", 0.9743, 0.1663, 0.0062], ["S", 0.9752, 0.168, 0.1345], ["W", 0.475, 0.8336, 0.0709], ["S", 0.1405, 0.5003, 0.0058], ["S", 0.1415, 0.4987, 0.1341], ["W", 0.474, 0.3326, 0.0686], ["S", 0.1411, 0.9995, 0.0071], ["S", 0.141, 0.0009, 0.1345], ["W", 0.6416, 0.67, 0.0696], ["S", 0.3075, 0.3328, 0.0047], ["S", 0.3092, 0.3348, 0.1323], ["W", 0.8086, 0.0004, 0.0708], ["S", 0.4749, 0.6692, 0.0054], ["S", 0.4741, 0.6665, 0.1339], ["W", 0.6409, 0.166, 0.0701], ["S", 0.3053, 0.832, 0.009], ["S", 0.3078, 0.833, 0.1347], ["W", 0.8088, 0.5009, 0.0693], ["S", 0.4727, 0.1626, 0.0062], ["S", 0.4755, 0.1684, 0.1338], ["W", 0.9737, 0.8326, 0.0708], ["S", 0.6431, 0.5037, 0.0065], ["S", 0.6393, 0.5006, 0.1315], ["W", 0.9752, 0.3335, 0.0698], ["S", 0.6415, 0.9992, 0.0068], ["S", 0.6413, 0.0008, 0.1347], ["O", 0.7972, 0.7046, 0.3013], ["Lu", 0.7232, 0.9407, 0.4752], ["O", 0.2499, 0.3299, 0.2822], ["Pr", 0.7506, 0.3144, 0.5112], ["O", 0.9213, 0.574, 0.5119], ["O", 0.1216, 0.1214, 0.8334], ["O", 0.5268, 0.201, 0.4795], ["O", 0.7889, 0.3406, 0.8288], ["O", 0.3238, 0.7782, 0.5694], ["Pr", 0.0993, 0.8583, 0.5668], ["O", 0.3274, 0.3814, 0.7554], ["O", 0.6006, 0.4273, 0.7815], ["O", 0.8644, 0.0694, 0.6274], ["O", 0.13, 0.143, 0.6856], ["Pr", 0.5151, 0.7346, 0.6], ["O", 0.5179, 0.6893, 0.7772], ["O", 0.739, 0.1217, 0.4129], ["O", 0.0574, 0.152, 0.3683], ["Pr", 0.4365, 0.3102, 0.2507], ["O", 0.739, 0.8336, 0.391], ["Lu", 0.9759, 0.2576, 0.4209], ["O", 0.8506, 0.9325, 0.7661], ["Pr", 0.5244, 0.2182, 0.386], ["Lu", 0.9179, 0.9245, 0.3341], ["Lu", 0.6403, 0.9048, 0.7328], ["O", 0.5758, 0.5223, 0.4554], ["Lu", 0.9847, 0.5051, 0.7804], ["O", 0.2142, 0.4197, 0.4324], ["Pr", 0.3584, 0.2821, 0.8339], ["Pr", 0.0069, 0.2348, 0.2787], ["O", 0.4368, 0.8876, 0.8969], ["Lu", 0.7347, 0.5133, 0.8474], ["Pr", 0.9156, 0.5412, 0.3063], ["O", 0.6712, 0.7611, 0.675], ["Lu", 0.899, 0.2682, 0.6681], ["O", 0.0535, 0.6136, 0.6173], ["O", 0.404, 0.1254, 0.2953], ["Pr", 0.8213, 0.5227, 0.6296], ["O", 0.8117, 0.0216, 0.2966], ["O", 0.1871, 0.6602, 0.4485], ["Lu", 0.2796, 0.5382, 0.7806], ["O", 0.9257, 0.8208, 0.4811], ["Pr", 0.9555, 0.8722, 0.8404], ["O", 0.7639, 0.2841, 0.6072], ["Pr", 0.6069, 0.9317, 0.3537], ["O", 0.0692, 0.3828, 0.7259], ["O", 0.1685, 0.8922, 0.8833], ["O", 0.1892, 0.9043, 0.4811], ["Pr", 0.6425, 0.1405, 0.8832], ["Lu", 0.2203, 0.3631, 0.6702], ["O", 0.4277, 0.5972, 0.3693], ["O", 0.5093, 0.9008, 0.6646], ["O", 0.3713, 0.5279, 0.8642], ["Pr", 0.9305, 0.9279, 0.6757], ["O", 0.6478, 0.4425, 0.5595], ["O", 0.5004, 0.1563, 0.6907], ["O", 0.5673, 0.3445, 0.8984], ["O", 0.1571, 0.7069, 0.3223], ["O", 0.867, 0.7442, 0.5973], ["O", 0.3914, 0.0906, 0.5835], ["Lu", 0.6505, 0.6014, 0.3743], ["Pr", 0.9613, 0.1899, 0.8057], ["Lu", 0.3133, 0.1311, 0.6586], ["O", 0.6955, 0.4559, 0.2488], ["O", 0.4662, 0.1432, 0.8172], ["O", 0.7645, 0.1395, 0.7333], ["O", 0.6364, 0.027, 0.5374], ["Pr", 0.1417, 0.5394, 0.5385], ["O", 0.3134, 0.1964, 0.4202], ["Lu", 0.9924, 0.1682, 0.5572], ["O", 0.509, 0.3982, 0.3395], ["O", 0.3513, 0.5909, 0.6786], ["O", 0.3995, 0.3531, 0.637], ["Pr", 0.4097, 0.3063, 0.5355], ["O", 0.4142, 0.9739, 0.3809], ["Lu", 0.1054, 0.0356, 0.4508], ["O", 0.963, 0.3204, 0.5038], ["Pr", 0.3217, 0.9025, 0.8139], ["O", 0.9439, 0.0838, 0.4742], ["O", 0.0808, 0.3499, 0.6076], ["O", 0.6354, 0.7509, 0.5211], ["Lu", 0.5681, 0.0841, 0.6167], ["O", 0.0852, 0.9632, 0.2727], ["O", 0.2035, 0.6858, 0.7639], ["Lu", 0.2216, 0.5885, 0.375], ["O", 0.9329, 0.6582, 0.8106], ["O", 0.5416, 0.939, 0.8024], ["Lu", 0.7543, 0.6459, 0.5169], ["O", 0.7388, 0.7013, 0.8739], ["Pr", 0.5439, 0.5408, 0.7139], ["O", 0.5123, 0.827, 0.4419], ["O", 0.8695, 0.3359, 0.2562], ["O", 0.0676, 0.8895, 0.3812], ["O", 0.1576, 0.9048, 0.6635], ["O", 0.7805, 0.0486, 0.8719], ["Lu", 0.2353, 0.9287, 0.3278], ["O", 0.0932, 0.4273, 0.8309], ["Lu", 0.0163, 0.7088, 0.4395], ["O", 0.1502, 0.1099, 0.5451], ["Pr", 0.4105, 0.9404, 0.4869], ["O", 0.8319, 0.4207, 0.7126], ["Lu", 0.2937, 0.3422, 0.3693], ["O", 0.3576, 0.5263, 0.5413], ["Lu", 0.6441, 0.2504, 0.7546], ["Lu", 0.4442, 0.6113, 0.4635], ["Pr", 0.2504, 0.7464, 0.6691], ["O", 0.8275, 0.5532, 0.3901], ["Pr", 0.584, 0.7833, 0.8642], ["O", 0.0265, 0.4064, 0.3493], ["H", 0.0852, 0.9614, 0.2334], ["H", 0.7261, 0.4621, 0.2115], ["H", 0.7981, 0.3047, 0.2284], ["H", 0.7549, 0.6644, 0.2665], ["H", 0.2899, 0.4988, 0.8873], ["H", 0.3793, 0.8605, 0.9295], ["H", 0.5594, 0.3739, 0.9346], ["H", 0.1885, 0.9282, 0.9201]]}, "structure_after_r2scan": {"lattice_angstrom": [[10.97, 0.0, 0.0], [-5.485, 9.5, 0.0], [0.0, 0.0, 24.438]], "sites_fractional": [["W", 0.1052, 0.6822, 0.0693], ["S", 0.7731, 0.35, 0.004], ["S", 0.7727, 0.3493, 0.1316], ["W", 0.2712, 0.0157, 0.0696], ["S", 0.9396, 0.6834, 0.0043], ["S", 0.9383, 0.6825, 0.1334], ["W", 0.1058, 0.1834, 0.0687], ["S", 0.7727, 0.8511, 0.0047], ["S", 0.773, 0.8505, 0.1338], ["W", 0.2727, 0.5167, 0.0686], ["S", 0.9393, 0.1831, 0.0043], ["S", 0.9406, 0.1846, 0.1336], ["W", 0.4392, 0.8504, 0.0694], ["S", 0.1062, 0.5171, 0.0042], ["S", 0.1064, 0.5158, 0.1332], ["W", 0.4384, 0.3495, 0.0682], ["S", 0.1053, 0.0161, 0.0048], ["S", 0.1046, 0.0165, 0.1333], ["W", 0.6061, 0.6851, 0.0693], ["S", 0.2719, 0.3496, 0.004], ["S", 0.2727, 0.3502, 0.1329], ["W", 0.7739, 0.0174, 0.0695], ["S", 0.4397, 0.684, 0.0049], ["S", 0.4385, 0.6834, 0.1335], ["W", 0.6058, 0.1834, 0.0685], ["S", 0.2706, 0.8494, 0.0061], ["S", 0.2719, 0.8491, 0.1339], ["W", 0.7727, 0.517, 0.0684], ["S", 0.4368, 0.1805, 0.0047], ["S", 0.4394, 0.1833, 0.1328], ["W", 0.9383, 0.8493, 0.069], ["S", 0.6062, 0.5195, 0.0054], ["S", 0.6048, 0.5167, 0.1325], ["W", 0.9404, 0.3503, 0.0686], ["S", 0.6081, 0.0178, 0.0051], ["S", 0.6064, 0.0176, 0.1334], ["O", 0.8046, 0.7018, 0.3028], ["Lu", 0.7329, 0.9313, 0.48], ["O", 0.2502, 0.3167, 0.2791], ["Pr", 0.7586, 0.298, 0.5118], ["O", 0.9387, 0.5678, 0.5167], ["O", 0.1436, 0.1035, 0.8356], ["O", 0.5319, 0.2077, 0.4766], ["O", 0.797, 0.3302, 0.8304], ["O", 0.3417, 0.791, 0.5731], ["Pr", 0.117, 0.8441, 0.5678], ["O", 0.3308, 0.3675, 0.7539], ["O", 0.6101, 0.4155, 0.7804], ["O", 0.8744, 0.0596, 0.6243], ["O", 0.1312, 0.143, 0.6891], ["Pr", 0.5171, 0.7276, 0.6023], ["O", 0.5332, 0.6726, 0.7784], ["O", 0.7498, 0.158, 0.4164], ["O", 0.0567, 0.1493, 0.3655], ["Pr", 0.4553, 0.3194, 0.2543], ["O", 0.7548, 0.8346, 0.3957], ["Lu", 0.9776, 0.2548, 0.4209], ["O", 0.87, 0.9196, 0.7615], ["Pr", 0.56, 0.2203, 0.3841], ["Lu", 0.9239, 0.9246, 0.3347], ["Lu", 0.6527, 0.8892, 0.7352], ["O", 0.5821, 0.5233, 0.4581], ["Lu", 0.9934, 0.4902, 0.7825], ["O", 0.2462, 0.4178, 0.425], ["Pr", 0.3785, 0.2735, 0.8299], ["Pr", 0.0077, 0.2412, 0.2823], ["O", 0.4453, 0.8683, 0.9019], ["Lu", 0.7435, 0.4977, 0.8478], ["Pr", 0.9364, 0.5585, 0.3083], ["O", 0.6784, 0.7489, 0.6748], ["Lu", 0.9024, 0.249, 0.668], ["O", 0.0796, 0.6197, 0.6191], ["O", 0.422, 0.1282, 0.2935], ["Pr", 0.8436, 0.5123, 0.6284], ["O", 0.8125, 0.0197, 0.2964], ["O", 0.2004, 0.6439, 0.4493], ["Lu", 0.295, 0.5322, 0.7788], ["O", 0.9403, 0.8116, 0.4869], ["Pr", 0.9482, 0.8594, 0.8413], ["O", 0.7693, 0.2693, 0.6093], ["Pr", 0.5977, 0.8971, 0.3555], ["O", 0.0775, 0.3758, 0.7255], ["O", 0.1643, 0.8878, 0.8903], ["O", 0.1992, 0.8897, 0.4798], ["Pr", 0.6687, 0.1022, 0.8682], ["Lu", 0.2275, 0.3623, 0.6672], ["O", 0.4603, 0.6441, 0.3634], ["O", 0.523, 0.8985, 0.6686], ["O", 0.3744, 0.5048, 0.8659], ["Pr", 0.9378, 0.9146, 0.6705], ["O", 0.6637, 0.4345, 0.5613], ["O", 0.5067, 0.1541, 0.6895], ["O", 0.5641, 0.3482, 0.9005], ["O", 0.1689, 0.7172, 0.3302], ["O", 0.8824, 0.7336, 0.6014], ["O", 0.3987, 0.0905, 0.5826], ["Lu", 0.6639, 0.6016, 0.3777], ["Pr", 0.0054, 0.18, 0.792], ["Lu", 0.3182, 0.1291, 0.6581], ["O", 0.7127, 0.4626, 0.2457], ["O", 0.4766, 0.1227, 0.8165], ["O", 0.7764, 0.1273, 0.7399], ["O", 0.65, 0.0364, 0.5363], ["Pr", 0.1506, 0.5382, 0.5411], ["O", 0.3043, 0.14, 0.4034], ["Lu", 0.0078, 0.1674, 0.5554], ["O", 0.5164, 0.3995, 0.3417], ["O", 0.3606, 0.5868, 0.6826], ["O", 0.4089, 0.3534, 0.6367], ["Pr", 0.4272, 0.31, 0.5366], ["O", 0.44, 0.9745, 0.3816], ["Lu", 0.1066, 0.0166, 0.4543], ["O", 0.983, 0.3223, 0.5029], ["Pr", 0.3206, 0.8836, 0.8232], ["O", 0.9518, 0.0798, 0.4729], ["O", 0.0816, 0.3456, 0.6082], ["O", 0.6507, 0.7491, 0.5277], ["Lu", 0.5684, 0.0725, 0.6155], ["O", 0.0988, 0.9549, 0.2775], ["O", 0.2157, 0.681, 0.7677], ["Lu", 0.2364, 0.5865, 0.3727], ["O", 0.9439, 0.6477, 0.8143], ["O", 0.5468, 0.9141, 0.8073], ["Lu", 0.765, 0.6409, 0.5218], ["O", 0.7422, 0.6793, 0.8814], ["Pr", 0.5508, 0.5244, 0.7107], ["O", 0.5265, 0.8276, 0.448], ["O", 0.9212, 0.3822, 0.2418], ["O", 0.0542, 0.8702, 0.3842], ["O", 0.1679, 0.9049, 0.6642], ["O", 0.8005, 0.9967, 0.8671], ["Lu", 0.2523, 0.9494, 0.3403], ["O", 0.1076, 0.4112, 0.8306], ["Lu", 0.0273, 0.6952, 0.441], ["O", 0.1668, 0.112, 0.544], ["Pr", 0.4279, 0.9517, 0.485], ["O", 0.8416, 0.4122, 0.7136], ["Lu", 0.2876, 0.3031, 0.3668], ["O", 0.364, 0.5227, 0.5429], ["Lu", 0.6524, 0.2431, 0.7525], ["Lu", 0.4454, 0.6062, 0.4641], ["Pr", 0.2675, 0.7531, 0.674], ["O", 0.83, 0.5404, 0.391], ["Pr", 0.5803, 0.7483, 0.866], ["O", 0.0316, 0.409, 0.3487], ["H", 0.1309, 0.9995, 0.2426], ["H", 0.75, 0.4639, 0.2099], ["H", 0.8239, 0.3358, 0.2308], ["H", 0.761, 0.6565, 0.2686], ["H", 0.2773, 0.4667, 0.8783], ["H", 0.3897, 0.852, 0.9345], ["H", 0.5512, 0.4033, 0.9282], ["H", 0.196, 0.9847, 0.8999]]}, "definitions": "The barrier for holes is the channel's valence edge less the insulator's, and that for electrons is the insulator's conduction edge less the channel's. By our own rule, the glass's valence edge passes over one filled level for every 20 anions, which in oxides usually puts it 0.2 to 0.7 eV under the highest, and with nitrogen can put it further. Its conduction edge passes over up to as many empty levels that are spread over fewer than ten atoms.", "run_times": ["r²SCAN and HSE06 on the channel in our DFT code, 2 runs (3 to 12 atoms): 22 to 28 s each on 16 vCPUs (AMD EPYC, Intel Xeon).", "melt, quench and vibrations of the glass with PET-MAD, 6 runs (95 atoms): 1,451 to 1,990 s each on 4 vCPUs (AMD EPYC).", "r²SCAN relaxation of the glass in our DFT code, 6 runs (95 atoms): 149 to 1,392 s each on 16 vCPUs (AMD EPYC, Intel Xeon).", "levels of the glass in our DFT code, once with HSE06 and twice with dielectric-dependent PBE0, 6 runs (95 atoms): 384 to 648 s each on 16 vCPUs (AMD EPYC).", "melt and quench of the film with PET-MAD, 16 runs (117 atoms): 1,520 to 2,003 s each on 4 vCPUs (AMD EPYC).", "relaxation of the sheet on the film with PET-MAD and D3, 16 runs (153 atoms): 268 to 1,030 s each on 4 vCPUs (AMD EPYC, Intel Xeon).", "r²SCAN+rVV10 relaxation of the stack in our DFT code, 15 runs (153 atoms): 112 to 202 s each on 16 vCPUs (AMD EPYC).", "r²SCAN+rVV10 relaxation of the stack in our DFT code, with no result as it stopped with an error, 2 runs: 18 s each on 16 vCPUs (AMD EPYC)."]}